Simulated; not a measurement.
{"formula": "K2ZnGe2O6", "space_group": "C222_1", "property": "band gap under pressure", "method": {"name": "r²SCAN, from cells of slightly less and more volume with the shape and atoms relaxed, at 0 K", "program": "dft", "known_error": "In our tests of r²SCAN on nine mostly stiff crystals without moments, the gap's dE/d ln V was on average 1.0 eV from the measured one and its dE/dP 7 meV per GPa, though a soft crystal's error per GPa can be many times that."}, "notes": ["The remaining notes are on the crystal's structure and ground state.", "The gap in r²SCAN is typically 20 to 30% too narrow, by our tests."], "values": {"gap_slope_with_pressure_meV_per_GPa": 59.1, "gap_slope_with_log_volume_eV": -2.71, "least_direct_gap_slope_with_log_volume_eV": -2.71, "hydrostatic_bulk_modulus_GPa": 45.9}, "structure": {"cell": {"a": 6.376, "b": 9.806, "c": 10.825}, "sites": [["K", "8c", 0.111, 0.1739, 0.0764], ["Zn", "4b", 0, 0.7989, 0.25], ["Ge", "8c", 0.1596, 0.4907, 0.8606], ["O", "4a", 0.5057, 0, 0], ["O", "4b", 0, 0.426, 0.25], ["O", "8c", 0.1199, 0.0918, 0.6178], ["O", "8c", 0.2121, 0.3232, 0.8224]], "relaxed_in": "r²SCAN", "starting_structure": "a calculated one from the Materials Project"}, "ground_state": {"method": "r²SCAN", "program": "dft", "energy_above_hull_meV_per_atom": 0, "band_gap_eV": 3.6, "magnetic_order": "none"}, "notes_on_the_results": {"notes": ["With 2% less and more volume (steps of 0.02 in ln V), and the shape and atoms relaxed, the pressure changes by +0.98 and −0.86 GPa, which is a bulk modulus of 45.9 GPa. Each 1% of volume changes a by 0.67%, b by 0.22% and c by 0.11%.", "The r²SCAN gap changes by +56 meV when squeezed and by −53 meV when stretched, so dE/d ln V is −2.71 eV and dE/dP is 59.1 meV per GPa.", "The gap stays direct, so the least direct gap has nearly the same slope."]}, "run_times": {"this_property": ["r²SCAN relaxation in a fixed cell, 6 runs (22 atoms, 120 k-points): from 24 s (4 steps) to 42 s (6 steps) on 16 vCPUs (AMD EPYC), summing to 3.3 min.", "r²SCAN single point with band energies, 3 runs (22 atoms, 32 k-points, bands at 52 k-points): 13 to 18 s each on 16 vCPUs (AMD EPYC), summing to 45 s.", "Together these used 65 vCPU-minutes."]}}